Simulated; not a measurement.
{"material": "amorphous Zr₇₆Ni₂₄", "nominal_atomic_percent": {"Ni": 24.0, "Zr": 76.0}, "how_its_cells_were_made": "The learned potential PET-MAD-S 1.6 cooled 6 melts of about 100 atoms (starting temperature 1800 to 2100 K) at 14 to 16 K/ps, with its pressure corrected to DFT's, to 45% of their starting temperature, and then to 300 K in a few ps. VASP, in r²SCAN at one k-point, without spin, then relaxed each glass's atoms and volume at 0 K. So fast a quench leaves more disorder than a real glass has, and the composition may really crystallise or unmix.", "cell": "Number 1 of 6. One cell's values scatter about the glass's.", "atoms_in_the_cell": {"Ni": 24, "Zr": 76}, "structure": {"method": "A learned potential's quench, relaxed in r²SCAN by VASP.", "cubic_cell_side_angstrom": 12.604, "positions_angstrom": {"Ni": [[10.34, 3.72, 3.21], [11.7, 0.96, 0.37], [12.08, 5.78, 6.25], [8.44, 10.44, 10.66], [4.82, 1.0, 5.53], [5.44, 5.72, 8.13], [7.88, 4.76, 7.1], [2.77, 4.82, 2.17], [6.31, 9.68, 2.08], [9.97, 11.01, 6.24], [4.55, 9.36, 10.8], [1.14, 11.5, 10.37], [4.98, 5.96, 1.41], [0.91, 6.86, 10.98], [12.27, 7.18, 2.46], [1.33, 1.18, 11.46], [6.85, 1.3, 0.99], [2.96, 2.2, 6.68], [0.3, 5.5, 0.55], [5.58, 8.25, 8.56], [1.09, 9.16, 6.93], [2.71, 6.19, 4.29], [7.01, 8.5, 10.75], [0.19, 9.21, 9.61]], "Zr": [[4.13, 0.62, 1.22], [5.12, 3.8, 6.19], [3.55, 11.89, 10.98], [5.71, 5.08, 11.4], [3.15, 2.63, 3.87], [0.72, 1.45, 5.84], [1.69, 4.52, 5.89], [0.5, 7.53, 4.86], [4.84, 8.14, 3.81], [0.82, 3.97, 10.64], [9.62, 3.29, 9.01], [11.16, 8.82, 6.93], [4.84, 3.31, 1.13], [8.93, 9.48, 0.38], [7.7, 2.18, 6.51], [10.19, 8.3, 10.02], [8.35, 6.62, 12.27], [8.21, 8.88, 7.78], [9.47, 0.58, 4.48], [2.26, 7.34, 1.98], [2.01, 9.12, 11.74], [0.24, 4.7, 3.13], [3.78, 6.94, 9.82], [12.49, 3.36, 8.08], [5.39, 7.99, 0.18], [9.93, 11.15, 8.84], [12.21, 1.6, 3.06], [1.6, 2.78, 0.94], [0.2, 11.41, 7.99], [0.57, 9.81, 2.22], [11.18, 3.38, 0.36], [5.05, 1.0, 8.21], [3.53, 7.03, 6.65], [0.66, 6.75, 8.45], [2.83, 9.64, 8.7], [9.04, 0.03, 12.03], [6.01, 1.34, 11.26], [5.18, 11.41, 3.99], [9.9, 6.67, 4.8], [10.16, 5.84, 1.83], [10.91, 5.52, 10.76], [6.42, 3.51, 8.99], [5.35, 9.67, 6.47], [9.16, 1.9, 1.96], [10.04, 6.02, 7.75], [7.61, 6.37, 9.44], [3.23, 4.18, 8.54], [2.24, 12.39, 3.55], [3.52, 2.67, 11.11], [8.28, 3.34, 11.7], [12.23, 11.2, 4.94], [3.59, 10.27, 1.55], [7.97, 0.74, 9.2], [10.85, 3.6, 5.67], [10.78, 11.71, 1.9], [5.08, 5.18, 3.73], [10.67, 0.92, 7.18], [6.19, 10.74, 9.31], [6.2, 11.04, 12.4], [2.82, 5.52, 12.24], [11.59, 1.16, 10.3], [11.58, 10.77, 11.49], [7.4, 4.48, 1.67], [8.06, 4.32, 4.47], [7.29, 11.99, 6.47], [2.56, 9.68, 4.83], [1.23, 12.09, 0.61], [10.54, 8.93, 3.27], [8.1, 9.77, 4.76], [1.95, 1.19, 8.91], [7.78, 11.75, 2.26], [7.62, 7.44, 2.7], [11.83, 7.91, 0.05], [6.72, 6.83, 6.05], [3.04, 11.97, 6.64], [6.27, 1.87, 3.66]]}}, "density": {"method": "The volume that VASP's r²SCAN gave after the learned potential's quench.", "known_error": "Against 31 measured amorphous metals it was 3% high on average, and its root-mean-square error in a change was 9%.", "g_per_cm3": 6.92}, "resistivity": {"method": "Calculated by the Kubo–Greenwood formula, in r²SCAN without spin, by our plane-wave PAW DFT code, at 500 eV on a shifted 3×3×3 mesh. The formula's delta function is broadened to a half-width of 0.1 eV at 1/e of its height. The conductivity is averaged over the axes. The structure is VASP's relaxed one, with no thermal motion, so the temperature enters only by the Fermi function. Spin–orbit coupling, localisation beyond the cell, and a real sample's impurities, voids and surfaces are left out.", "known_error": "It narrowly missed our bar on 93 measured amorphous metals with under 40% of Mn, Fe and Co. It was about 10% low on average, and the root-mean-square error of the logarithm was 26% (32% among films), against 53% for one constant. By a split made afterwards, the 71 that are based on transition metals give 21% against 28%, with 83% of clearly different pairs in the right order, where our bar is 85%. All ten that measure over 300 µΩ cm came out at 0.4 to 0.7 of that. Only one of the 93 held nitrogen, and none was a boride or phosphide of an early transition metal.", "at_300_k_microohm_cm": 144.0, "at_other_broadenings_microohm_cm": {"0.05 eV": 144.0, "0.2 eV": 145.0, "0.4 eV": 144.0}, "notes_on_the_results": {"cautions": ["Among the checked alloys that were calculated at 100 to 200 µΩ cm, one constant did as well as this method (22%), so a small difference from another such alloy may not be real."]}}, "density_of_states": {"method": "Our sums over the same levels, in r²SCAN without spin, by our plane-wave PAW DFT code, each broadened by exp(−x²/s²) with s = 0.15 eV, and counting both spins.", "known_error": "It wasn't checked against measurements. A measured Sommerfeld coefficient is larger than the bare one, by the electrons' coupling to vibrations and spins.", "at_the_fermi_level_per_ev_and_atom": 1.1}, "run_times": ["r²SCAN ground state and Kubo–Greenwood sums in our DFT code (100 atoms): 465 s on 16 vCPUs (AMD EPYC)."]}